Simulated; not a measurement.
{"formula": "Ac2AsH3", "space_group": "C2/m", "property": "refractive index and optical absorption", "method": {"name": "r²SCAN by independent particles, moved to HSE06's gap, without excitons, local fields, phonons or spin–orbit coupling", "program": "dft", "known_error": "In our tests on 54 crystals with direct gaps over 1.2 eV, it missed the refractive index measured below the gap by 3% on average, while Abbe numbers were about a quarter too high, and absorption near the edge was often only half the measured."}, "notes": ["The onsets share the error of HSE06's gap. In our tests on 150 semiconductors to which it gave 1 to 4 eV, HSE06 missed the measured gap by 0.3 eV on average, and was up to about 1 eV too narrow in ionic ones.", "Coordinates of k are in the reciprocal axes of the conventional cell.", "The remaining notes are on the crystal's structure and ground state.", "The gap in r²SCAN is typically 20 to 30% too narrow, by our tests."], "caution": "Some of these results are doubtful; see the notes after them.", "values": {"refractive_index_at_long_wavelengths": 2.87, "electronic_permittivity": 8.24, "refractive_index_at_589_nm": 3.6, "refractive_index_at_589_nm_by_polarisation": {"at 12° from c": 3.4, "along b": 3.52, "at 14° from a": 3.87}, "birefringence_at_long_wavelengths": 0.071, "birefringence_at_589_nm": 0.468, "abbe_number": null, "onset_of_direct_absorption_at_1_per_μm_eV": 1.92, "onset_above_band_gap_eV": 0.15, "onset_of_direct_absorption_at_10_per_μm_eV": 2.22, "direct_absorption_at_589_nm_per_μm": 3.3, "efficiency_of_an_ideal_solar_cell_0.5_μm_thick_by_direct_absorption_percent": 21.7}, "structure": {"cell": {"a": 16.011, "b": 4.194, "c": 7.709, "beta": 115.77}, "sites": [["Ac", "4i", 0.0254, 0, 0.2541], ["Ac", "4i", 0.2891, 0, 0.2874], ["As", "4i", 0.3697, 0, 0.9577], ["H", "4i", 0.0958, 0, 0.6244], ["H", "4i", 0.1949, 0, 0.4822], ["H", "4i", 0.4347, 0, 0.5772]], "relaxed_in": "r²SCAN", "starting_structure": "a calculated one from the Alexandria database"}, "ground_state": {"method": "r²SCAN", "program": "dft", "energy_above_hull_meV_per_atom": 45, "magnetic_order": "none"}, "notes_on_the_results": {"notes": ["Every transition is moved up by 0.25 eV, which makes the least direct gap 1.91 eV, as in HSE06. The band gap in HSE06 is 1.77 eV, and without phonons nothing is absorbed between the two.", "The transition across r²SCAN's least direct gap, at the zone-boundary point k = (1, 0, −0.5), is allowed: its Kane energy 2|p|²/m is 1.66 eV, as a mean over polarisations.", "Some polarisation reaches 1 per μm at 1.91 eV, and at 2.19 eV all of them do, a spread of 0.28 eV. The first polarisation lies along b and the last along c, 90° apart.", "Up to 9 eV, the mean ε₂, smoothed by 0.1 eV, has peaks of 7.8 at 2.7 eV and 9.1 at 4.6 eV.", "Light of 589 nm lies above the direct gap, so the index there is the real part of a complex one, which we haven't tested and which can change fast with the wavelength. The mean index rises by 0.2645 from 656 to 486 nm, for an Abbe number of 9.8, which doesn't count, since the crystal absorbs at or near those wavelengths.", "Sunlight (AM1.5G) offers 20.6 mA/cm² above the band gap of 1.77 eV, of which a film 500 nm thick on a mirror, with no reflection at its front, absorbs 16.1 by direct transitions. With only the radiative loss of a perfect absorber with that gap, a film's efficiency would be 21.7%."]}, "run_times": {"this_property": ["HSE06 single point with band energies (12 atoms, 48 k-points, bands at 11 k-points): 32 s on 16 vCPUs (Intel Xeon).", "r²SCAN single point with independent-particle optics, 2 runs (12 atoms, 80 k-points): 29 s (1 k-point for the optics, 68 empty bands) and 21 min (94 empty bands, k·p interpolation between the k-points) on 4 vCPUs (Intel Xeon).", "Together these used 93 vCPU-minutes."]}}